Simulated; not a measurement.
{"formula": "La2RuIn3", "space_group": "P6_3/mmc", "property": "plasma frequency and Fermi velocity", "method": {"name": "r²SCAN", "program": "The DFT code and BoltzTraP2 26.3.1", "known_error": "In our tests on 28 metals, its plasma frequencies missed the measured ones by 13% in the median and were mostly too high, most of all in the magnets Fe and FeSn, at 1.7 and 2.6 times the measured."}, "notes": ["BoltzTraP2 interpolated the bands from 180 irreducible k-points. The sums over the Fermi surface are at 300 K, without spin–orbit coupling. The plasma frequency is Drude's, unscreened. All electrons are taken to have one mean free path λ, which isn't calculated. Correlations that make electrons heavier are left out."], "values": {"plasma_frequency_eV": 2.5, "rms_fermi_velocity_1e5_m_per_s": 4.51, "resistivity_times_mean_free_path_1e-16_ohm_m2": 37.2, "lowest_plasma_frequency_eV": 1.98, "highest_plasma_frequency_eV": 2.72, "resistivity_times_mean_free_path_along_best_axis_1e-16_ohm_m2": 32.9, "resistivity_times_mean_free_path_along_worst_axis_1e-16_ohm_m2": 50.6}, "structure": {"cell": {"a": 5.996, "c": 9.415}, "sites": [["La", "4f", "1/3", "2/3", 0.0504], ["Ru", "2a", 0, 0, 0], ["In", "6h", 0.8376, 0.6752, 0.25]], "relaxed_in": "r²SCAN", "starting_structure": "a calculated one from the Alexandria database"}, "ground_state": {"method": "r²SCAN", "program": "dft", "energy_above_hull_meV_per_atom": 66, "magnetic_order": "none"}, "notes_on_the_results": {"notes": ["The plasma frequency is 2.72 eV in the ab plane and 1.98 along c, with a root mean square of 2.50. On their own k-mesh, these sums have 0.29 states per eV and atom at the Fermi level.", "The resistivity times λ is 32.9 × 10⁻¹⁶ Ω m² in the ab plane and 50.6 along c, with a harmonic mean of 37.2."]}, "run_times": {"this_property": ["r²SCAN single point with band energies (12 atoms, 245 k-points, bands at 30 k-points): 28 s on 4 vCPUs (Intel Xeon).", "r²SCAN single point with band energies, 4 runs (12 atoms, 245 k-points): from 10 s (bands at 64 k-points) to 54 s (bands at 320 k-points) on 16 vCPUs (Intel Xeon), summing to 2.2 min.", "BoltzTraP2, band interpolation and Boltzmann transport, 3 runs (12 atoms, 8 bands): from 2 s (30 irreducible k-points) to 3 s (180 irreducible k-points) on 4 vCPUs (AMD EPYC), summing to 7 s.", "Together these used 37 vCPU-minutes."]}}